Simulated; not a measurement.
{"formula": "Sr2TiO3F2", "space_group": "P4/nmm", "property": "phonon spectrum", "method": {"name": "harmonic phonons by finite displacements in r²SCAN", "program": "The DFT code for the forces and phonopy 4.13 for the interpolation, with our own scripts for the force constants and sums", "known_error": "In our tests of r²SCAN on insulators without moments, the highest optical frequency at Γ, without any longitudinal shift, was typically 1.3% from the measured one (91 crystals) and the entropy at 298 K 1.2% (62), with nine in ten within about 6 and 4%, but one soft polar mode was 30% too low."}, "notes": ["The force constants are from frozen waves at 8 distinct wavevectors, on a superlattice that is at least 10 Å across.", "The LO–TO splitting is from Born charges and ε∞ found by perturbation theory with r²SCAN.", "The sums over the modes are given whether or not the crystal survives to each temperature, and leave out anharmonicity and thermal expansion.", "An instability between the calculated wavevectors could be missed, as could a weak one to a uniform strain.", "The Debye temperature is that of a Debye spectrum with the same mean frequency, and can lie far from the usual one, which rests on the sound waves.", "The dispersion's lines are in the reciprocal axes of the conventional cell, and run from Γ up to the wave that doubles the primitive cell. A point with * is interpolated, which is least sure for the lowest branches, and can make a real mode imaginary. At ζ = 0 the longitudinal modes have their shift for that direction.", "The remaining notes are on the crystal's structure and ground state.", "The gap in r²SCAN is typically 20 to 30% too narrow, by our tests."], "values": {"has_imaginary_modes": false, "highest_frequency_cm-1": 893, "optical_frequencies_at_gamma_cm-1": [54, 54, 56, 56, 82, 105, 105, 111, 126, 126, 151, 151, 156, 156, 173, 173, 197, 208, 244, 245, 245, 259, 264, 264, 268, 268, 278, 279, 288, 288, 311, 311, 311, 311, 362, 362, 406, 503, 515, 554, 554, 554, 554, 848, 893], "frequencies_at_zone_boundary_cm-1": {"Z": [29, 29, 33, 33, 51, 54, 65, 65, 105, 105, 126, 126, 132, 152, 152, 155, 155, 173, 173, 183, 226, 240, 245, 245, 259, 264, 264, 268, 268, 279, 288, 288, 311, 311, 311, 311, 362, 362, 367, 431, 515, 516, 554, 554, 554, 554, 893, 893], "M": [74, 74, 106, 106, 115, 115, 116, 116, 151, 151, 158, 158, 168, 168, 188, 188, 199, 199, 213, 213, 217, 217, 226, 226, 227, 227, 282, 282, 287, 287, 348, 348, 348, 348, 393, 393, 422, 422, 445, 445, 445, 445, 538, 538, 742, 742, 820, 820], "A": [80, 80, 95, 95, 115, 115, 124, 124, 151, 151, 155, 155, 170, 170, 188, 188, 199, 199, 213, 213, 217, 217, 226, 226, 227, 227, 282, 282, 287, 287, 348, 348, 348, 348, 393, 393, 422, 422, 445, 445, 445, 445, 538, 538, 742, 742, 820, 820], "X": [86, 86, 89, 89, 116, 116, 117, 117, 127, 127, 138, 138, 146, 146, 159, 159, 183, 183, 207, 207, 236, 236, 248, 248, 278, 278, 292, 292, 313, 313, 334, 334, 362, 362, 394, 394, 397, 397, 413, 413, 493, 493, 523, 523, 688, 688, 816, 816], "R": [86, 86, 88, 88, 116, 116, 121, 121, 127, 127, 138, 138, 141, 141, 159, 159, 183, 183, 213, 213, 233, 233, 247, 247, 278, 278, 293, 293, 313, 313, 334, 334, 362, 362, 394, 394, 397, 397, 413, 413, 493, 493, 523, 523, 688, 688, 816, 816]}, "dispersion_cm-1": {"(ζ, 0, 0)": {"ζ = 0": [0, 0, 0, 54, 54, 56, 64, 82, 105, 105, 111, 126, 138, 151, 151, 156, 156, 173, 173, 197, 208, 244, 245, 249, 259, 264, 264, 268, 271, 278, 279, 288, 288, 311, 311, 311, 362, 362, 406, 473, 503, 515, 554, 554, 554, 703, 848, 893], "ζ = 1/4*": [57, 61, 71, 83, 88, 95, 99, 102, 119, 127, 132, 137, 148, 151, 154, 158, 172, 180, 191, 211, 220, 224, 243, 262, 263, 271, 277, 284, 298, 299, 311, 312, 336, 337, 345, 346, 350, 364, 449, 454, 481, 498, 535, 537, 675, 708, 834, 849], "ζ = 1/2": [86, 86, 89, 89, 116, 116, 117, 117, 127, 127, 138, 138, 146, 146, 159, 159, 183, 183, 207, 207, 236, 236, 248, 248, 278, 278, 292, 292, 313, 313, 334, 334, 362, 362, 394, 394, 397, 397, 413, 413, 493, 493, 523, 523, 688, 688, 816, 816]}, "(ζ, ζ, 0)": {"ζ = 0": [0, 0, 0, 54, 54, 56, 64, 82, 105, 105, 111, 126, 138, 151, 151, 156, 156, 173, 173, 197, 208, 244, 245, 249, 259, 264, 264, 268, 271, 278, 279, 288, 288, 311, 311, 311, 362, 362, 406, 473, 503, 515, 554, 554, 554, 703, 848, 893], "ζ = 1/4": [67, 82, 86, 90, 91, 93, 111, 120, 123, 133, 139, 145, 159, 173, 175, 180, 184, 188, 202, 221, 225, 231, 234, 240, 267, 268, 278, 282, 302, 307, 318, 318, 338, 355, 369, 370, 370, 388, 425, 428, 492, 492, 508, 516, 718, 729, 829, 835], "ζ = 1/2": [74, 74, 106, 106, 115, 115, 116, 116, 151, 151, 158, 158, 168, 168, 188, 188, 199, 199, 213, 213, 217, 217, 226, 226, 227, 227, 282, 282, 287, 287, 348, 348, 348, 348, 393, 393, 422, 422, 445, 445, 445, 445, 538, 538, 742, 742, 820, 820]}, "(0, 0, ζ)": {"ζ = 0": [0, 0, 0, 54, 54, 56, 56, 94, 105, 105, 111, 126, 126, 151, 151, 156, 156, 173, 173, 197, 214, 244, 245, 245, 259, 264, 264, 268, 268, 279, 288, 288, 311, 311, 311, 311, 362, 362, 367, 431, 515, 516, 554, 554, 554, 554, 893, 893], "ζ = 1/4*": [16, 16, 26, 44, 44, 63, 63, 77, 105, 105, 124, 126, 126, 151, 151, 155, 155, 173, 173, 190, 220, 242, 245, 245, 259, 264, 264, 268, 268, 279, 288, 288, 311, 311, 311, 311, 362, 362, 367, 431, 515, 516, 554, 554, 554, 554, 893, 893], "ζ = 1/2": [29, 29, 33, 33, 51, 54, 65, 65, 105, 105, 126, 126, 132, 152, 152, 155, 155, 173, 173, 183, 226, 240, 245, 245, 259, 264, 264, 268, 268, 279, 288, 288, 311, 311, 311, 311, 362, 362, 367, 431, 515, 516, 554, 554, 554, 554, 893, 893]}}, "density_of_states": {"bin_width_cm-1": 50, "percent_of_modes": [1, 10, 15, 13, 11, 12, 9, 8, 5, 4, 5, 0, 0, 1, 3, 0, 4, 1]}, "mean_frequency_cm-1": 295, "mean_frequency_by_element_cm-1": {"Sr": 144, "Ti": 353, "O": 411, "F": 242}, "debye_temperature_of_the_mean_frequency_K": 565, "widest_gap_cm-1": 74, "branch_groups": [{"branches": 46, "range_cm-1": [0, 742], "kinetic_energy_percent": {"O": 36, "F": 26, "Sr": 26, "Ti": 12}}, {"branches": 2, "range_cm-1": [816, 893], "kinetic_energy_percent": {"O": 81, "Ti": 19}}], "zero_point_energy_meV_per_atom": 54.8, "vibrational_free_energy_meV_per_atom": {"50 K": 55, "100 K": 52, "200 K": 41, "298 K": 20, "600 K": -81, "1000 K": -271}, "vibrational_entropy_J_per_K_mol_atoms": {"50 K": 1.7, "100 K": 6.5, "200 K": 16.1, "298 K": 23.7, "600 K": 39.4, "1000 K": 51.7}, "isochoric_heat_capacity_J_per_K_mol_atoms": {"50 K": 4.0, "100 K": 10.2, "200 K": 17.4, "298 K": 20.6, "600 K": 23.6, "1000 K": 24.4}, "isochoric_specific_heat_at_298_K_J_per_g_K": 0.533, "mean_on_site_force_constant_N_per_m": {"Sr": 131, "Ti": 461, "O": 200, "F": 75}, "rms_displacement_along_one_axis_at_298_K_Å": {"Sr": 0.088, "Ti": 0.071, "O": 0.099, "F": 0.115}, "rms_displacement_along_one_axis_at_0_K_Å": {"Sr": 0.04, "Ti": 0.038, "O": 0.06, "F": 0.067}, "rms_displacement_by_axis_at_298_K_Å": {"Sr": {"c": 0.092, "perpendicular to c": 0.085}, "Ti": {"c": 0.079, "perpendicular to c": 0.067}, "O": {"c": 0.108, "perpendicular to c": 0.094}, "F": {"c": 0.107, "perpendicular to c": 0.119}}}, "structure": {"origin_choice": 2, "cell": {"a": 3.778, "c": 15.694}, "sites": [["Sr", "2c", 0.25, 0.25, 0.0967], ["Sr", "2c", 0.25, 0.25, 0.3966], ["Ti", "2c", 0.25, 0.25, 0.7372], ["O", "2c", 0.25, 0.25, 0.8484], ["O", "4f", 0.75, 0.25, 0.2948], ["F", "2a", 0.75, 0.25, 0], ["F", "2c", 0.25, 0.25, 0.5566]], "relaxed_in": "r²SCAN", "starting_structure": "a calculated one from the Materials Cloud three-dimensional crystals database, as copied in the data set Massive Atomic Diversity"}, "ground_state": {"method": "r²SCAN", "program": "dft", "energy_above_hull_meV_per_atom": 75, "magnetic_order": "none"}, "notes_on_the_results": {"notes": ["The optical frequencies at Γ are without the shift of the longitudinal modes, which takes none above the highest.", "The zone's boundary is listed only where a wave doubles the cell. The softest mode there has 66% of its kinetic energy on Sr, 12% on Ti, 11% on F and 11% on O, and moves the atoms mostly perpendicular to c."]}, "run_times": {"this_property": ["r²SCAN single point (16 atoms, 128 k-points): 19 s on 4 vCPUs (AMD EPYC).", "r²SCAN single point, 61 runs: from 12 s (16 atoms, 128 k-points) to 87 s (64 atoms, 32 k-points) on 16 vCPUs (AMD EPYC), summing to 36 min.", "r²SCAN DFPT permittivity and Born charges with their ground state (16 atoms, 36 k-points, further k-points of its own for the field's response): 13 s on 16 vCPUs (AMD EPYC).", "phonopy, phonon spectrum and thermal properties from given force constants (16 atoms): 4 s on 4 vCPUs (Intel Xeon).", "phonopy, phonon density of states from given force constants (16 atoms): 2 s on 4 vCPUs (Intel Xeon).", "phonopy, phonon dispersion from given force constants (16 atoms): 2 s on 4 vCPUs (Intel Xeon).", "Together these used 9.7 vCPU-hours."]}}